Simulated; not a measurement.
{"formula": "Li4MnNb2WO12", "space_group": "P1", "property": "magnetic ordering temperature, exchange couplings and magnons", "method": {"name": "r²SCAN+U (U = 1.7 eV on Mn and 3 eV on W) fit to collinear orders' energies, with a classical Monte Carlo", "program": "The DFT code and UppASD 6.0.2", "known_error": "On oxides and fluorides with a U it was mostly too low, and came within a quarter of the measured ordering temperature for 7 of 9 in our first test but only 1 of 11 in a second, where it gave 0.1 to 2 times the measured one, and it was far too high for a ferromagnetic iodide."}, "notes": ["The couplings are from the energies of collinear orders, with the relaxed crystal held. 14 runs were made, in cells of up to 40 atoms. The k-meshes have 24 to 36 points.", "The magnons are from linear spin-wave theory without anisotropy.", "The Curie–Weiss temperature is much rougher than an ordering temperature, and can have the wrong sign where couplings compete.", "A coupling's neighbours are the number of such pairs that an atom of its first site has, on average.", "With the same couplings, quantum spins S would have mean-field and Curie–Weiss temperatures (S + 1)/S times as large as these classical ones.", "With a U the couplings and magnons may still be too strong. Classical spins order too low, which can hide that in the temperature.", "The values leave out spin–orbit coupling.", "The remaining notes are on the crystal's structure and ground state.", "In our tests on oxides, the gap in r²SCAN with a U missed measured ones by 0.5 eV on average, and was about as often too wide as too narrow.", "r²SCAN+U can choose the wrong magnetic order, or give one to a crystal that really has none."], "caution": "Some of these results are doubtful; see the notes after them.", "values": {"neel_temperature_K": 10, "mean_field_temperature_K": 16, "curie_weiss_temperature_K": -7.5, "model_keeps_the_order": true, "magnon_bandwidth_meV": 3.4, "fastest_magnon_speed_km_per_s": 1.6, "slowest_magnon_speed_km_per_s": 0.69, "mean_spins_with_what_they_induce_μB": {"Mn": 3.0}, "chief_couplings": [{"pair": "Mn–Mn", "distance_Å": 5.06, "neighbours": 2, "spins": "opposed", "J_meV": -0.85}, {"pair": "Mn–Mn", "distance_Å": 5.4, "neighbours": 2, "spins": "opposed", "J_meV": -0.65}, {"pair": "Mn–Mn", "distance_Å": 7.37, "neighbours": 2, "spins": "parallel", "J_meV": 0.38}, {"pair": "Mn–Mn", "distance_Å": 7.39, "neighbours": 2, "spins": "parallel", "J_meV": 0.14}]}, "structure": {"cell": {"a": 5.058, "b": 5.403, "c": 7.388, "alpha": 95.08, "beta": 90.04, "gamma": 90.44}, "sites": [["Li", "1a", 0, 0, 0], ["Li", "1a", 0.0057, 0.9917, 0.4639], ["Li", "1a", 0.4979, 0.5412, -0.0106], ["Li", "1a", 0.5077, 0.6668, 0.3862], ["Mn", "1a", 0.0022, 0.598, 0.1856], ["Nb", "1a", -0.0005, 0.5566, 0.6846], ["Nb", "1a", 0.5112, 0.1131, 0.2063], ["W", "1a", 0.5069, 0.0752, 0.7044], ["O", "1a", 0.1166, 0.6081, 0.9345], ["O", "1a", 0.1998, 0.8983, 0.2422], ["O", "1a", 0.1881, 0.2691, 0.6188], ["O", "1a", 0.31, 0.416, 0.2355], ["O", "1a", 0.3173, 0.7936, 0.6205], ["O", "1a", 0.37, 0.099, 0.9322], ["O", "1a", 0.6306, 0.0969, 0.4495], ["O", "1a", 0.6705, 0.4084, 0.7497], ["O", "1a", 0.7064, 0.7954, 0.1307], ["O", "1a", 0.8098, 0.2999, 0.123], ["O", "1a", 0.8118, 0.919, 0.7509], ["O", "1a", 0.8891, 0.6153, 0.4342]], "relaxed_in": "r²SCAN+U (U = 1.7 eV on Mn and 3 eV on W)", "starting_structure": "a calculated one from the Materials Project"}, "ground_state": {"method": "r²SCAN+U", "program": "dft", "energy_above_hull_meV_per_atom": 43, "magnetic_order": "antiferromagnetic"}, "notes_on_the_results": {"notes": ["They are fitted to E = −Σ J e·e over pairs of unit vectors, so a positive J favours parallel spins. There are 6 couplings, out to 9.0 Å, which take in those of longer bonds. Of the couplings, 2 are too small to tell from none, and taken as none. The fit has no separate term for 2 bonds within that reach, the shortest at 7.43 Å, so their couplings are either missing or taken in by others. The fit misses the energies by 0.04 meV per spin, where those energies span 3.3 meV per spin. So large a misfit could hide weak couplings that matter, so the results are rough.", "All of one atom's couplings add up to: Mn +4.06 meV. In such a sum each counts as positive where it favours this order. In the model, parallel spins lie 3.0 meV per spin above this order, with the structure held.", "In the model this order is stable against every small turn, so no spiral, canting or other order lies lower.", "The remaining notes are on the crystal's structure and ground state.", "The crystal's relaxation moved far from the starting structure."]}, "run_times": {"this_property": ["r²SCAN+U single point, 14 runs (40 atoms, spin-polarised): from 23 s (24 k-points) to 54 s (30 k-points) on 16 vCPUs (Intel Xeon), summing to 8.9 min.", "UppASD, classical Heisenberg Monte Carlo temperature scan with the model's ground state and spin waves (2 spins and 8 couplings per cell, supercells of some thousands of spins): 22 s on 16 vCPUs (AMD EPYC).", "Together these used 2.5 vCPU-hours."]}}